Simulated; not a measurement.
{"formula": "BiZnCoO5", "space_group": "P2_1/c", "property": "magnetic ground state among collinear orders", "method": {"name": "r²SCAN+U (U = 2.3 eV on Co)", "program": "dft", "known_error": "On oxides and halides with a U in our tests, it told rightly whether a magnet has a net moment or is an antiferromagnet in 158 of 184, missed measured ordered moments by 0.3 μB on average, and gave an order to 10 of 11 that really have none. Its competing phases and elements may have used any of our builds. Put on one zero, their energies agreed within 0.13 meV per atom in nine of ten, but about one magnetic run in fifty ended in another state."}, "notes": ["The moments are spins alone, and a site's is that within a sphere whose radius is about 0.4 of its atom's shortest bond.", "A label such as O1 counts that element's sites, in the structure's order.", "The values with spin–orbit coupling rest on a further run, with no atom moved and the spins started along c. All the others leave it out.", "In our tests on oxides, the gap in r²SCAN with a U missed measured ones by 0.5 eV on average, and was about as often too wide as too narrow."], "caution": "Some of these results are doubtful; see the notes after them.", "values": {"magnetic_order": "antiferromagnetic", "kind_of_order_is_decided_in_this_method": false, "net_moment_μB_per_formula_unit": 0.0, "site_moments_μB": {"Co": [2.87, -2.87], "O1": [0.12, -0.12], "O2": [0.14, -0.14], "O4": [0.15, -0.15], "O5": [0.17, -0.17]}, "with_spin_orbit": {"sizes_of_spin_moments_μB": {"Co": 2.86, "O": {"from": 0.03, "to": 0.17}}}, "without_it_on_the_same_k_points": {"sizes_of_spin_moments_μB": {"Co": 2.87, "O": {"from": 0.03, "to": 0.17}}}, "list_of_orders": [{"order": "the ground state's order (spins opposed in all of the Co–Co pairs at 3.04 Å, all at 4.66 Å and none at 5.03 Å)", "energy_meV_per_magnetic_atom": -6.2}, {"order": "spins opposed in all of the Co–Co pairs at 3.04 Å, all at 4.66 Å and half at 5.03 Å", "energy_meV_per_magnetic_atom": -5.8}, {"order": "spins opposed in all of the Co–Co pairs at 3.04 Å, none at 4.66 Å and none at 5.03 Å", "energy_meV_per_magnetic_atom": -5.7}, {"order": "spins opposed in none of the Co–Co pairs at 3.04 Å, all at 4.66 Å and all at 5.03 Å", "energy_meV_per_magnetic_atom": -4.6}, {"order": "parallel spins", "energy_meV_per_magnetic_atom": 0}]}, "structure": {"cell": {"a": 5.097, "b": 10.492, "c": 8.359, "beta": 102.65}, "sites": [["Bi", "4e", 0.0368, 0.0997, 0.1574], ["Zn", "4e", 0.4824, 0.1329, 0.8517], ["Co", "4e", 0.1045, 0.6181, 0.9249], ["O", "4e", 0.113, 0.5597, 0.1326], ["O", "4e", 0.2018, 0.2177, 0.6908], ["O", "4e", 0.2244, 0.0484, 0.9628], ["O", "4e", 0.2755, 0.7188, 0.4692], ["O", "4e", 0.2996, 0.5454, 0.7825]], "relaxed_in": "r²SCAN+U (U = 2.3 eV on Co)", "starting_structure": "a calculated one from the Materials Project"}, "ground_state": {"method": "r²SCAN+U", "program": "dft", "energy_above_hull_meV_per_atom": 152}, "notes_on_the_results": {"notes": ["By their coarse meshes of k-points, the list's energies can be several meV off.", "The crystal's relaxation moved far from the starting structure.", "Spins are opposed in all of the Co–Co pairs at 3.07 Å. The spins form alternating (1 0 −2) layers, 1.8 Å apart.", "This is the lowest state found from 19 collinear starts. The list's distances and energies, per Co, are from rougher runs with fewer k-points, on the structure relaxed from parallel spins. With the two compared states relaxed and with the full k-points, this state lies 9.2 meV per Co below parallel spins. The list leaves out further states, from −4.6 up.", "The electrons with a U may settle in several states, and this is the lowest that a search found in this cell."]}}